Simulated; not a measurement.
{"formula": "Mg5Ag5Zn2", "space_group": "R-3m", "property": "plasma frequency and Fermi velocity", "method": {"name": "r²SCAN", "program": "The DFT code and BoltzTraP2 26.3.1", "known_error": "In our tests on 28 metals, its plasma frequencies missed the measured ones by 13% in the median and were mostly too high, most of all in the magnets Fe and FeSn, at 1.7 and 2.6 times the measured."}, "notes": ["BoltzTraP2 interpolated the bands from 776 irreducible k-points. The sums over the Fermi surface are at 300 K, without spin–orbit coupling. The plasma frequency is Drude's, unscreened. All electrons are taken to have one mean free path λ, which isn't calculated. Correlations that make electrons heavier are left out."], "structure": {"cell": {"a": 4.582, "c": 35.85}, "sites": [["Mg", "3a", 0, 0, 0], ["Mg", "6c", 0, 0, 0.1925], ["Mg", "6c", 0, 0, 0.2761], ["Ag", "3b", 0, 0, 0.5], ["Ag", "6c", 0, 0, 0.1083], ["Ag", "6c", 0, 0, 0.3545], ["Zn", "6c", 0, 0, 0.4272]], "relaxed_in": "r²SCAN", "starting_structure": "a calculated one from the Alexandria database"}, "values": {"plasma_frequency_eV": 6.8, "rms_fermi_velocity_1e5_m_per_s": 10.8, "resistivity_times_mean_free_path_1e-16_ohm_m2": 12.0, "lowest_plasma_frequency_eV": 5.56, "highest_plasma_frequency_eV": 7.34, "resistivity_times_mean_free_path_along_best_axis_1e-16_ohm_m2": 10.6, "resistivity_times_mean_free_path_along_worst_axis_1e-16_ohm_m2": 16.1}, "ground_state": {"method": "r²SCAN", "program": "dft", "energy_above_hull_meV_per_atom": 59, "magnetic_order": "none"}, "notes_on_the_results": {"notes": ["The plasma frequency is 7.34 eV in the ab plane and 5.56 along c, with a root mean square of 6.80. On their own k-mesh, these sums have 0.28 states per eV and atom at the Fermi level.", "The resistivity times λ is 10.6 × 10⁻¹⁶ Ω m² in the ab plane and 16.1 along c, with a harmonic mean of 12.0."]}, "run_times": {"this_property": ["r²SCAN single point with band energies, 7 runs (12 atoms, 338 k-points): from 5 s (bands at 49 k-points) to 29 s (bands at 776 k-points) on 16 vCPUs (AMD EPYC), summing to 1.7 min.", "BoltzTraP2, band interpolation and Boltzmann transport, 4 runs (12 atoms, 8 bands): from 14 s (264 irreducible k-points) to 21 s (776 irreducible k-points) on 4 vCPUs (AMD EPYC), summing to 66 s.", "Together these used 32 vCPU-minutes."]}}